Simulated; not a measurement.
{"formula": "Co3O5F", "space_group": "Pmn2_1", "property": "magnetic ground state among collinear orders", "method": {"name": "r²SCAN+U (U = 2.3 eV on Co)", "program": "dft", "known_error": "On oxides and halides with a U in our tests, it told rightly whether a magnet has a net moment or is an antiferromagnet in 158 of 184, missed measured ordered moments by 0.3 μB on average, and gave an order to 10 of 11 that really have none. Its competing phases and elements may have used any of our builds. Put on one zero, their energies agreed within 0.13 meV per atom in nine of ten, but about one magnetic run in fifty ended in another state."}, "notes": ["The moments are spins alone, and a site's is that within a sphere whose radius is about 0.4 of its atom's shortest bond.", "A label such as Co1 counts that element's sites, in the structure's order."], "caution": "Some of these results are doubtful; see the notes after them.", "structure": {"cell": {"a": 2.844, "b": 4.403, "c": 12.583}, "sites": [["Co", "2a", 0, 0.2243, 0], ["Co", "2a", 0, 0.2274, 0.3216], ["Co", "2a", 0, 0.2688, 0.6605], ["O", "2a", 0, 0.5635, 0.0867], ["O", "2a", 0, 0.5972, 0.7491], ["O", "2a", 0, 0.8944, 0.2351], ["O", "2a", 0, 0.918, 0.9015], ["O", "2a", 0, 0.9379, 0.572], ["F", "2a", 0, 0.584, 0.4205]], "relaxed_in": "r²SCAN+U (U = 2.3 eV on Co)", "starting_structure": "a calculated one from the Materials Project"}, "values": {"magnetic_order": "ferromagnetic", "kind_of_order_is_decided_in_this_method": true, "net_moment_μB_per_formula_unit": 2.0, "magnetisation_T": 0.3, "site_moments_μB": {"Co1": 0.16, "Co2": 0.2, "Co3": 0.63, "O1": 0.22, "O2": 0.25, "O3": 0.08, "O4": 0.18, "O5": 0.15}, "spin_polarisation_at_fermi_level_percent": -100, "whole_band_gap_of_the_insulating_spin_eV": 1.5, "list_of_orders": [{"order": "parallel spins", "energy_meV_per_magnetic_atom": 0}, {"order": "spins opposed in none of the Co1–Co1 pairs at 2.84 Å, none of the Co1–Co3 pairs at 3.29 Å, all at 3.33 Å and none at 4.28 Å (0.7 to 1.4 μB on Co)", "energy_meV_per_magnetic_atom": 273}, {"order": "spins opposed in none of the Co1–Co1 pairs at 2.84 Å, none of the Co1–Co3 pairs at 3.29 Å, all at 3.33 Å and all at 4.28 Å (0.7 to 1.3 μB on Co)", "energy_meV_per_magnetic_atom": 273}, {"order": "spins opposed in all of the Co1–Co1 pairs at 2.84 Å, half of the Co1–Co3 pairs at 3.29 Å, half at 3.33 Å and none at 4.28 Å (0.8 to 2.4 μB on Co)", "energy_meV_per_magnetic_atom": 566}]}, "ground_state": {"method": "r²SCAN+U", "program": "dft", "energy_above_hull_meV_per_atom": 170}, "notes_on_the_results": {"notes": ["By their coarse meshes of k-points, the list's energies can be several meV off.", "The polarisation is averaged over about 0.1 eV, and is negative since it favours the minority spin.", "This is the lowest state found from 48 collinear starts. The list's distances and energies, per magnetic atom, are from rougher runs with fewer k-points, on the structure relaxed from parallel spins. With the two compared states relaxed and with the full k-points, the best other state (spins opposed in none of the Co1–Co1 pairs at 2.84 Å, all of Co1–Co3 at 3.29 Å, all at 3.33 Å and all at 4.28 Å) lies 79 meV per magnetic atom higher. The list leaves out further states, from +458 up. The atoms that count as magnetic here are 1/3 of the Co.", "The best other state has relaxed into a structure that differs from the ground state's by a strain of up to 1.9% and shifts of up to 0.22 Å. A start with parallel spins that is relaxed from there reaches no clearly lower form.", "The electrons with a U may settle in several states, and this is the lowest that a search found in this cell. A run that starts from free atoms' orbitals, with high parallel spins, ends instead in another metallic state with moments of 2.7 μB. That lies 117 meV per atom above the lowest state that a search of the orbitals finds, with both on a starting guess that a learned potential had relaxed and DFT hadn't.", "It is a half-metal, with its gap in the majority spin.", "The crystal comes out as a metal with its U, which suits insulators: a U favours moments, and an order of charges or orbitals that would open a gap can be missed."]}}